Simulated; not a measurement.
{"formula": "SrMnSi2O6", "space_group": "C2/c", "property": "refractive index and optical absorption", "method": {"name": "r²SCAN+U by independent particles, moved to HSE06's gap, without excitons, local fields, phonons or spin–orbit coupling", "program": "dft", "known_error": "We have no test on magnets, and in our tests on 54 other crystals with direct gaps over 1.2 eV, it missed the refractive index measured below the gap by 3% on average."}, "notes": ["In a magnet one shift for all transitions is crude, and those within an ion's own shell, which colour many such crystals, are missing.", "The onsets share the error of HSE06's gap. We have no test on such salts of divalent manganese, and in our tests on ten ionic halides without moments, to which it gave 4 to 6 eV, HSE06 was 1.1 to 2.6 eV narrower than the measured band gap.", "The remaining notes are on the crystal's structure and ground state.", "In our tests on oxides of divalent Mn or Ni, the gap in r²SCAN with a U was mostly too narrow, by up to 1.8 eV.", "r²SCAN+U can choose the wrong magnetic order, or give one to a crystal that really has none."], "values": {"refractive_index_at_long_wavelengths": 1.71, "electronic_permittivity": 2.91, "refractive_index_at_589_nm": 1.72, "refractive_index_at_589_nm_by_polarisation": {"at 33° from c": 1.7, "along b": 1.73, "at 47° from a": 1.74}, "birefringence_at_long_wavelengths": 0.032, "birefringence_at_589_nm": 0.033, "abbe_number": 63, "onset_of_direct_absorption_at_1_per_μm_eV": 5.85, "onset_above_band_gap_eV": 1.08, "onset_of_direct_absorption_at_10_per_μm_eV": 7.48, "direct_absorption_at_589_nm_per_μm": 0, "efficiency_of_an_ideal_solar_cell_0.5_μm_thick_by_direct_absorption_percent": 0.0}, "structure": {"cell": {"a": 9.997, "b": 9.431, "c": 5.293, "beta": 103.79}, "sites": [["Sr", "4e", 0, 0.194, 0.25], ["Mn", "4e", 0, 0.5971, 0.25], ["Si", "8f", 0.2164, 0.0897, 0.7801], ["O", "8f", 0.1186, 0.4156, 0.148], ["O", "8f", 0.1437, 0.2386, 0.701], ["O", "8f", 0.1557, 0.0159, 0.0186]], "relaxed_in": "r²SCAN+U (U = 1.7 eV on Mn)", "starting_structure": "a guess, made by putting other elements into another crystal's structure, and relaxing or resizing it with learned potentials"}, "ground_state": {"method": "r²SCAN+U", "program": "dft", "energy_above_hull_meV_per_atom": 0, "magnetic_order": "antiferromagnetic"}, "notes_on_the_results": {"notes": ["Every transition is moved up by 0.97 eV, which makes the least direct gap 4.94 eV, as in HSE06. The band gap in HSE06 is 4.77 eV, and without phonons nothing is absorbed between the two.", "The transition across r²SCAN+U's least direct gap, at Γ, is forbidden or nearly so: its Kane energy 2|p|²/m is under 0.01 eV. The first transition at that point whose mean Kane energy is 1 eV or more lies 1.56 eV higher.", "Direct absorption that is under 1 per μm, but can still matter in a thick piece, begins at the least direct gap of 4.94 eV.", "Some polarisation reaches 1 per μm at 5.78 eV, and at 5.97 eV all of them do, a spread of 0.19 eV. The first polarisation lies at 12° from a and the last along c, 65° apart.", "Up to 12 eV, the mean ε₂, smoothed by 0.1 eV, has a peak of 3.4 at 11.0 eV."]}, "run_times": {"this_property": ["HSE06 single point with band energies (20 atoms, 24 k-points, bands at 4 k-points, spin-polarised): 62 s on 16 vCPUs (AMD EPYC).", "r²SCAN+U single point with independent-particle optics, 2 runs (20 atoms, 180 k-points, spin-polarised): 54 s (1 k-point for the optics, 53 empty bands) and 18 min (75 empty bands, k·p interpolation between the k-points) on 16 vCPUs (AMD EPYC).", "Together these used 5.2 vCPU-hours."]}}